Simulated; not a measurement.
{"formula": "CsIr2As2", "space_group": "I4/mmm", "property": "relaxed structure and formation energy", "method": {"name": "r²SCAN", "program": "our DFT code", "known_error": "On compounds other than oxides and halides in our tests, it missed measured formation enthalpies by 0.06 eV per atom and volumes by 1.6% on average. Its competing phases and elements may have used any of our builds. Put on one zero, their energies agreed within 0.13 meV per atom in nine of ten, but about one magnetic run in fifty ended in another state."}, "notes": ["A learned potential took the relaxation's first steps, and DFT finished it. No distortion of lower symmetry was looked for, except any that an order of spins or orbitals brings, so the crystal may be unstable against one.", "The values with spin–orbit coupling rest on a further run, with no atom moved. All the others leave it out. In our tests on six compounds, our DFT code and VASP differed by 0.01 eV per atom on average in the coupling's effect on the formation energy.", "The hull is built from a list of measured and predicted phases of these elements, in the same method. Most of those were relaxed by a learned potential and then loosely by DFT, which in a few left the potential's cell as it was.", "In our tests the cohesive energies of 22 transition metals missed by 0.4 eV per atom on average, and a compound carries its elements' errors in proportion.", "The states at the Fermi level are averaged over about 0.1 eV.", "The formation energy is relative to bcc Cs, fcc Ir and black As (not its usual form).", "Our list of phases has no other structure of this formula, so none was compared.", "The relaxed crystal is itself among the listed phases, one from the Materials Project."], "structure": {"cell": {"a": 4.034, "c": 14.808}, "sites": [["Cs", "2a", 0, 0, 0], ["Ir", "4d", 0, 0.5, 0.25], ["As", "4e", 0, 0, 0.343]], "relaxed_in": "r²SCAN", "before_relaxation": {"source": "a calculated one from the Materials Project", "space_group": "I4/mmm", "cell": {"a": 4.042, "c": 14.819}, "sites": [["Cs", "2a", 0, 0, 0], ["Ir", "4d", 0, 0.5, 0.25], ["As", "4e", 0, 0, 0.3431]]}}, "values": {"formation_energy_eV_per_atom": -0.567, "energy_above_hull_meV_per_atom": 0, "cohesive_energy_eV_per_atom": 4.7, "band_gap_eV": 0.0, "states_at_fermi_level_per_eV_per_atom": 0.25, "unenhanced_sommerfeld_coefficient_mJ_per_K2_per_mol_of_atoms": 0.58, "density_g_per_cm3": 9.2, "volume_Å3_per_atom": 24.1, "magnetic_order": "none", "formation_energy_with_spin_orbit_eV_per_atom": -0.542, "band_gap_with_spin_orbit_eV": 0.0, "states_at_fermi_level_with_spin_orbit_per_eV_per_atom": 0.25, "dimensions_of_bonding": 3, "is_polar": false, "nearest_neighbours_Å": {"Ir–As": 2.44, "Cs–As": 3.68}, "neighbours": {"Cs": "8 As at 3.68 Å [CsAs₈ cube]", "Ir": "4 As at 2.44 Å and 4 Ir at 2.85 Å [IrAs₄ tetrahedron]", "As": "4 Ir at 2.44 Å and 4 Cs at 3.68 Å"}, "lowest_mixture_of_other_formulas": [{"formula": "CsIrAs", "space_group": "P4/nmm", "share_of_atoms": 0.6, "formation_energy_eV_per_atom": -0.475, "structure_is_from": "Alexandria"}, {"formula": "IrAs2", "space_group": "P2_1/c", "share_of_atoms": 0.3, "formation_energy_eV_per_atom": -0.555, "structure_is_from": "the Materials Project"}, {"formula": "Ir", "share_of_atoms": 0.1}], "energy_above_that_mixture_meV_per_atom": -115}, "notes_on_the_results": {"notes": ["Through its 4 As, Ir shares edges with 4 Ir, and corners with 4 Ir (Ir–As–Ir 111°). That count leaves out Cs.", "No lower state came from starting with parallel spins."]}, "run_times": {"relaxation_and_ground_state": ["Our DFT code, r²SCAN single point, 5 runs (5 atoms): from 8 s (288 k-points, light settings) to 15 s (800 k-points) on 4 vCPUs (Intel Xeon), summing to 59 s.", "Our DFT code, r²SCAN relaxation (5 atoms, 400 k-points, 5 steps): 17 s on 4 vCPUs (Intel Xeon).", "Our DFT code, r²SCAN single point with band energies (5 atoms, 400 k-points, bands at 172 k-points): 18 s on 4 vCPUs (Intel Xeon).", "Our DFT code, r²SCAN single point with density of states (5 atoms, 147 k-points, 1,176-point k-mesh for the density of states): 14 s on 4 vCPUs (Intel Xeon).", "Our DFT code, r²SCAN+SOC single point with density of states (5 atoms, 147 k-points, 1,176-point k-mesh for the density of states): 11 s on 16 vCPUs (Intel Xeon).", "Together these used 10 vCPU-minutes."]}}